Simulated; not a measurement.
{"formula": "EuB8O11(OH)4", "space_group": "P2_1", "property": "electric field gradients and quadrupole couplings", "method": {"name": "r²SCAN", "program": "dft", "known_error": "In our tests on 74 crystals, none a known magnet or with a U, 83 quadrupole couplings lay typically 10% from the measured ones, but small ones can be far off, and in four salts with nearly degenerate d orbitals Fe's Mössbauer splittings were mostly 1.6 to 3 times too large."}, "notes": ["The gradients are for atoms at rest. Vzz is the tensor's principal value of largest size. A coupling is the size of eQVzz/h, for the isotope's tabulated quadrupole moment Q (Stone, IAEA, INDC(NDS)-0833, 2021). A site's number counts its element's sites in the structure's order.", "Spin–orbit coupling is left out, which can move the gradients at and beside Eu. In our tests it moved some heavy elements' by next to nothing, and Bi's in Bi₂Se₃ by over half.", "We haven't compared a gradient at Eu with measurement, so the known error doesn't cover it.", "The gradients are those of the magnetic state, whose order, uneven filling of the orbitals or slight distortion can give a site a gradient or an asymmetry that the structure's symmetry forbids. Where it makes a site's atoms differ, the largest is given. An NQR line leaves out the hyperfine field of that order, which would split it.", "Our tests had no ²H. Where water or a CH₃, NH₃ or NH₄ group turns, a measured coupling is an average, and can be far smaller.", "The remaining notes are on the crystal's structure and ground state.", "r²SCAN can make the volume of a compound of divalent Eu 5% too small.", "r²SCAN puts europium's filled 4f states too high, so the real gap may be much wider than r²SCAN's.", "r²SCAN can choose the wrong magnetic order, or give one to a crystal that really has none."], "caution": "Some of these results are doubtful; see the notes after them.", "values": {"sites": {"Eu": {"Vzz_1e21_V_per_m2": 12.9, "asymmetry": 0.85, "isotope": "151Eu", "quadrupole_coupling_size_MHz": 282, "highest_NQR_line_MHz": 76.6}, "H1": {"Vzz_1e21_V_per_m2": 3.52, "asymmetry": 0.1, "isotope": "2H", "quadrupole_coupling_size_MHz": 0.243, "highest_NQR_line_MHz": 0.188}, "H2": {"Vzz_1e21_V_per_m2": 2.77, "asymmetry": 0.14, "isotope": "2H", "quadrupole_coupling_size_MHz": 0.191, "highest_NQR_line_MHz": 0.15}, "H3": {"Vzz_1e21_V_per_m2": 3.07, "asymmetry": 0.11, "isotope": "2H", "quadrupole_coupling_size_MHz": 0.212, "highest_NQR_line_MHz": 0.165}, "H4": {"Vzz_1e21_V_per_m2": 3.62, "asymmetry": 0.1, "isotope": "2H", "quadrupole_coupling_size_MHz": 0.25, "highest_NQR_line_MHz": 0.194}, "B1": {"Vzz_1e21_V_per_m2": 2.5, "asymmetry": 0.13, "Vzz_axis": "at 88° to its shortest bond (to O)", "isotope": "11B", "quadrupole_coupling_size_MHz": 2.45, "highest_NQR_line_MHz": 1.23}, "B2": {"Vzz_1e21_V_per_m2": 2.45, "asymmetry": 0.15, "Vzz_axis": "at 89° to its shortest bond (to O)", "isotope": "11B", "quadrupole_coupling_size_MHz": 2.41, "highest_NQR_line_MHz": 1.21}, "B3": {"Vzz_1e21_V_per_m2": 0.65, "asymmetry": 0.11, "Vzz_axis": "at 65° to its shortest bond (to O)", "isotope": "11B", "quadrupole_coupling_size_MHz": 0.641, "highest_NQR_line_MHz": 0.321}, "B4": {"Vzz_1e21_V_per_m2": 0.66, "asymmetry": 0.18, "Vzz_axis": "at 68° to its shortest bond (to O)", "isotope": "11B", "quadrupole_coupling_size_MHz": 0.651, "highest_NQR_line_MHz": 0.327}, "B5": {"Vzz_1e21_V_per_m2": 0.66, "asymmetry": 0.2, "Vzz_axis": "towards a neighbouring O", "isotope": "11B", "quadrupole_coupling_size_MHz": 0.652, "highest_NQR_line_MHz": 0.328}, "B6": {"Vzz_1e21_V_per_m2": 2.47, "asymmetry": 0.1, "Vzz_axis": "at 89° to its shortest bond (to O)", "isotope": "11B", "quadrupole_coupling_size_MHz": 2.42, "highest_NQR_line_MHz": 1.21}, "B7": {"Vzz_1e21_V_per_m2": 2.52, "asymmetry": 0.02, "Vzz_axis": "at 88° to its shortest bond (to O)", "isotope": "11B", "quadrupole_coupling_size_MHz": 2.47, "highest_NQR_line_MHz": 1.24}, "B8": {"Vzz_1e21_V_per_m2": 2.49, "asymmetry": 0.17, "Vzz_axis": "at 89° to its shortest bond (to O)", "isotope": "11B", "quadrupole_coupling_size_MHz": 2.44, "highest_NQR_line_MHz": 1.23}, "O1": {"Vzz_1e21_V_per_m2": 8.98, "asymmetry": 0.2, "isotope": "17O", "quadrupole_coupling_size_MHz": 5.56, "highest_NQR_line_MHz": 1.65}, "O2": {"Vzz_1e21_V_per_m2": -13.4, "asymmetry": 0.04, "isotope": "17O", "quadrupole_coupling_size_MHz": 8.29, "highest_NQR_line_MHz": 2.49}, "O3": {"Vzz_1e21_V_per_m2": 8.75, "asymmetry": 0.18, "isotope": "17O", "quadrupole_coupling_size_MHz": 5.42, "highest_NQR_line_MHz": 1.61}, "O4": {"Vzz_1e21_V_per_m2": 8.59, "asymmetry": 0.33, "isotope": "17O", "quadrupole_coupling_size_MHz": 5.32, "highest_NQR_line_MHz": 1.56}, "O5": {"Vzz_1e21_V_per_m2": 8.98, "asymmetry": 0.27, "isotope": "17O", "quadrupole_coupling_size_MHz": 5.56, "highest_NQR_line_MHz": 1.64}, "O6": {"Vzz_1e21_V_per_m2": 8.51, "asymmetry": 0.55, "isotope": "17O", "quadrupole_coupling_size_MHz": 5.27, "highest_NQR_line_MHz": 1.5}, "O7": {"Vzz_1e21_V_per_m2": 8.5, "asymmetry": 0.21, "isotope": "17O", "quadrupole_coupling_size_MHz": 5.26, "highest_NQR_line_MHz": 1.56}, "O8": {"Vzz_1e21_V_per_m2": 11.0, "asymmetry": 0.48, "isotope": "17O", "quadrupole_coupling_size_MHz": 6.78, "highest_NQR_line_MHz": 1.95}, "O9": {"Vzz_1e21_V_per_m2": 8.15, "asymmetry": 0.4, "isotope": "17O", "quadrupole_coupling_size_MHz": 5.04, "highest_NQR_line_MHz": 1.47}, "O10": {"Vzz_1e21_V_per_m2": 8.6, "asymmetry": 0.34, "isotope": "17O", "quadrupole_coupling_size_MHz": 5.32, "highest_NQR_line_MHz": 1.56}, "O11": {"Vzz_1e21_V_per_m2": 9.13, "asymmetry": 0.31, "isotope": "17O", "quadrupole_coupling_size_MHz": 5.65, "highest_NQR_line_MHz": 1.66}, "O12": {"Vzz_1e21_V_per_m2": 9.76, "asymmetry": 0.44, "isotope": "17O", "quadrupole_coupling_size_MHz": 6.04, "highest_NQR_line_MHz": 1.75}, "O13": {"Vzz_1e21_V_per_m2": 9.49, "asymmetry": 0.43, "isotope": "17O", "quadrupole_coupling_size_MHz": 5.88, "highest_NQR_line_MHz": 1.7}, "O14": {"Vzz_1e21_V_per_m2": 9.13, "asymmetry": 0.51, "isotope": "17O", "quadrupole_coupling_size_MHz": 5.65, "highest_NQR_line_MHz": 1.62}, "O15": {"Vzz_1e21_V_per_m2": 10.9, "asymmetry": 0.55, "isotope": "17O", "quadrupole_coupling_size_MHz": 6.77, "highest_NQR_line_MHz": 1.93}}}, "structure": {"cell": {"a": 7.615, "b": 8.199, "c": 9.896, "beta": 108.17}, "sites": [["Eu", "2a", 0.1207, 0.0081, 0.2816], ["H", "2a", 0.3148, 0.4658, 0.9015], ["H", "2a", 0.3879, 0.9906, 0.108], ["H", "2a", 0.3909, 0.9277, 0.5756], ["H", "2a", 0.3617, 0.4567, 0.1764], ["B", "2a", 0.0084, 0.6738, 0.4838], ["B", "2a", 0.0357, 0.6632, 0.022], ["B", "2a", 0.1047, 0.9147, 0.9078], ["B", "2a", 0.1073, 0.9139, 0.6479], ["B", "2a", 0.1173, 0.6151, 0.2811], ["B", "2a", 0.3992, 0.9129, 0.8522], ["B", "2a", 0.385, 0.5049, 0.7255], ["B", "2a", 0.3915, 0.5011, 0.4745], ["O", "2a", 0.0096, 0.7615, 0.6011], ["O", "2a", 0.0354, 0.9879, 0.7606], ["O", "2a", 0.0329, 0.7507, 0.9044], ["O", "2a", 0.0478, 0.0141, 0.0069], ["O", "2a", 0.0823, 0.0277, 0.5317], ["O", "2a", 0.0828, 0.7275, 0.3832], ["O", "2a", 0.1144, 0.7141, 0.1584], ["O", "2a", 0.2611, 0.4744, 0.7983], ["O", "2a", 0.3074, 0.9163, 0.9503], ["O", "2a", 0.3075, 0.8878, 0.7117], ["O", "2a", 0.2947, 0.5316, 0.3362], ["O", "2a", 0.3119, 0.5188, 0.5808], ["O", "2a", 0.4297, 0.947, 0.4905], ["O", "2a", 0.4292, 0.0223, 0.2103], ["O", "2a", 0.4131, 0.4373, 0.099]], "relaxed_in": "r²SCAN", "starting_structure": "a guess, made by putting other elements into another crystal's structure, and relaxing or resizing it with learned potentials"}, "ground_state": {"method": "r²SCAN", "program": "dft", "energy_above_hull_meV_per_atom": 0, "magnetic_order": "ferromagnetic", "kind_of_order_is_decided_in_this_method": false}, "notes_on_the_results": {"notes": ["By Löwdin's projections, B1's p orbital along the axis of Vzz holds 0.51 electrons, and the two across it 0.62 each on average; B7's p orbital along the axis of Vzz holds 0.50 electrons, and the two across it 0.60 each on average; B8's p orbital along the axis of Vzz holds 0.51 electrons, and the two across it 0.60 each on average. These counts move charge from anions to cations, so they compare only between sites with like neighbours, and to about 0.03 electron. In our tests an imbalance of under 0.2 electron followed the gradient poorly.", "Where the asymmetry is near 1, Vzz's sign and axis say little.", "The remaining notes are on the crystal's structure and ground state.", "The magnetic order is undecided, since the lowest states are too close to rank with confidence."]}, "run_times": {"this_property": ["r²SCAN single point with electric field gradients (56 atoms, 72 k-points, spin-polarised): 3.8 min on 16 vCPUs (Intel Xeon).", "r²SCAN single point (56 atoms, 72 k-points, spin-polarised): 5.3 min on 16 vCPUs (Intel Xeon).", "Together these used 2.4 vCPU-hours."]}}